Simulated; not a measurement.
{"formula": "YCoF7", "space_group": "P2_1/c", "property": "relaxed structure and formation energy", "method": {"name": "r²SCAN+U (U = 2.3 eV on Co)", "program": "dft", "known_error": "On oxides and halides with a U in our tests, it missed measured formation enthalpies by 0.03 eV per atom and volumes by 1% on average. Its competing phases and elements may have used any of our builds. Put on one zero, their energies agreed within 0.13 meV per atom in nine of ten, but about one magnetic run in fifty ended in another state."}, "notes": ["A learned potential took the relaxation's first steps, and DFT finished it. No distortion of lower symmetry was looked for, except any that an order of spins or orbitals brings, so the crystal may be unstable against one.", "The hull is built from a list of measured and predicted phases of these elements, in the same method. Most of those were relaxed by a learned potential and then loosely by DFT, which in a few left the potential's cell as it was.", "The energies of the metals with a U, and of O₂, F₂ and Cl₂, each have a shift that is fitted to measured formation enthalpies.", "In our tests on fluorides of Cr and Co, the method favoured the metal's higher valence by about 0.2 eV per metal atom, which bears on the energy above the hull.", "A label such as F1 counts that element's sites, in the structure's order.", "The formation energy is relative to hcp Y (ferromagnetic in r²SCAN, unlike the real metal; the moments lower that metal by about 40 meV per Y atom), Co's fitted energy and F₂'s fitted energy.", "Our list of phases has no other structure of this formula, so none was compared.", "In our tests on five chlorides and bromides, the gap in r²SCAN with a U was up to 1.5 eV too narrow. We have tested no fluoride, whose gap may be several eV too narrow.", "r²SCAN+U can choose the wrong magnetic order, or give one to a crystal that really has none."], "caution": "Some of these results are doubtful; see the notes after them.", "structure": {"cell": {"a": 8.579, "b": 5.24, "c": 11.527, "beta": 117.95}, "sites": [["Y", "4e", 0.1903, 0.2364, 0.2641], ["Co", "4e", 0.2743, 0.7407, 0.0429], ["F", "4e", 0.0347, 0.6096, 0.7249], ["F", "4e", 0.041, 0.7402, 0.955], ["F", "4e", 0.2612, 0.5615, 0.1709], ["F", "4e", 0.2718, 0.0262, 0.1263], ["F", "4e", 0.2818, 0.0492, 0.4634], ["F", "4e", 0.2941, 0.5782, 0.4199], ["F", "4e", 0.4914, 0.2263, 0.3633]], "relaxed_in": "r²SCAN+U (U = 2.3 eV on Co)", "before_relaxation": {"source": "a guess, made by putting other elements into another crystal's structure, and relaxing or resizing it with learned potentials", "space_group": "P2_1/c", "cell": {"a": 8.557, "b": 5.305, "c": 11.503, "beta": 117.47}, "sites": [["Y", "4e", 0.1913, 0.2358, 0.2661], ["Co", "4e", 0.273, 0.7435, 0.0431], ["F", "4e", 0.0365, 0.6086, 0.7268], ["F", "4e", 0.0408, 0.7414, 0.9567], ["F", "4e", 0.2576, 0.5559, 0.1678], ["F", "4e", 0.2709, 0.027, 0.1285], ["F", "4e", 0.2833, 0.0428, 0.4613], ["F", "4e", 0.2916, 0.5699, 0.4207], ["F", "4e", 0.4941, 0.2348, 0.3632]]}}, "values": {"formation_energy_eV_per_atom": -2.948, "energy_above_hull_meV_per_atom": 0, "band_gap_eV": 1.97, "gap_is_direct": true, "least_direct_gap_eV": 1.97, "density_g_per_cm3": 4.08, "volume_Å3_per_atom": 12.72, "magnetic_order": "antiferromagnetic", "kind_of_order_is_decided_in_this_method": false, "net_moment_μB_per_formula_unit": 0.0, "dimensions_of_bonding": 3, "is_polar": false, "nearest_neighbours_Å": {"Co–F": 1.77, "Y–F": 2.15}, "neighbours": {"Y": "8 F at 2.15 to 2.39 Å", "Co": "6 F at 1.77 to 1.80 Å [CoF₆ octahedron]", "F1": "2 Y at 2.15 and 2.17 Å (142° apart)", "F2, F3, F4, F5, F6 and F7": "1 Co at 1.77 to 1.80 Å and 1 Y at 2.24 to 2.39 Å"}, "shortest_distances_of_other_pairs_Å": {"Y–Co": 3.86}, "lowest_mixture_of_other_formulas": [{"formula": "CoF3", "space_group": "C2/c", "share_of_atoms": 0.444, "formation_energy_eV_per_atom": -2.131}, {"formula": "YF3", "space_group": "Pnma", "share_of_atoms": 0.444, "formation_energy_eV_per_atom": -4.502, "structure_is_from": "the Materials Project"}, {"formula": "F2", "share_of_atoms": 0.111}], "energy_above_that_mixture_meV_per_atom": 0}, "notes_on_the_results": {"notes": ["The lowest orders that were compared lie within 1 meV per magnetic atom of each other, so in this method the crystal would order only below about 10 K, if at all, unless other pairs of spins couple more strongly.", "Through its 8 F, Y shares corners with 2 Y and 6 Co. Through its 6 F, Co shares corners with 6 Y.", "The relaxed crystal is itself among the listed phases, one built by analogy with a form of YPtF₇.", "The magnetic order is undecided, since the lowest states are too close to rank with confidence.", "The gap depends on the order: in r²SCAN+U and on the same k-points, another state, with a net moment of 0.5 μB per formula unit, has a gap that is 0.10 eV narrower.", "Occupations of the d shells' natural orbitals, out of 1 for each spin, with U = 2.3 eV on Co: Co, majority 1.00 × 2, 0.99, 0.44, 0.43 and minority 1.00 × 2, 0.37, 0.35, 0.21.", "The electrons with a U may settle in several states, and this is the lowest that a search found in this cell.", "The band gap is direct, at Γ. The conduction bands are as low at the zone-boundary point k = (0.5, 0, 0), to within 0.01 eV. Here k is in the reciprocal axes of the conventional cell."]}, "run_times": {"relaxation_and_ground_state": ["The learned potential PET-OMat, first guess at the structure, which DFT may not use (36 atoms): 14 s on 4 vCPUs (Intel Xeon).", "r²SCAN+U single point, 30 runs (spin-polarised): from 9 s (36 atoms, 24 k-points, light settings) to 2.4 min (72 atoms, 48 k-points) on 16 vCPUs (AMD EPYC), summing to 16 min.", "r²SCAN+U single point, 3 runs (36 atoms, light settings): from 19 s (24 k-points) to 27 s (12 k-points, spin-polarised) on 4 vCPUs (AMD EPYC), summing to 73 s.", "r²SCAN+U relaxation, 5 runs (spin-polarised): from 23 s (36 atoms, 24 k-points, 6 steps) to 79 s (72 atoms, 15 k-points, 6 steps) on 16 vCPUs (AMD EPYC), summing to 3.5 min.", "r²SCAN+U search for the lowest filling of the orbitals, 2 runs (36 atoms, 9 k-points, spin-polarised, light settings): 55 s to 11 min each on 4 vCPUs (AMD EPYC).", "r²SCAN+U single point with band energies, 2 runs (36 atoms, 96 k-points, spin-polarised): 75 s (bands at 21 k-points) and 80 s (bands at 58 k-points) on 16 vCPUs (AMD EPYC).", "Together these used 6.6 vCPU-hours."]}}